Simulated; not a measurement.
{"formula": "Cu5O2(AsO4)2", "space_group": "P-1", "property": "orbital make-up of the electronic states", "method": {"name": "r²SCAN, with Löwdin's projections of the states", "program": "our DFT code", "known_error": "In our tests on 61 crystals, our DFT code and VASP agreed within 0.05 eV on a centre and 1 point on a share nine times in ten, but another choice of orbitals often changes a share by 10 to 60% of itself, and typically moves a centre by 0.1 eV, or by 0.3 for an early metal's d and 0.7 for a metal's p."}, "notes": ["Our DFT code projects the states on free atoms' orbitals, made orthogonal by Löwdin's method, and our own script averages over energy, so counts and shares are approximate.", "A shell's centre is the mean energy of the middle 80% of its filled states, over all its element's atoms, and its marks are the means around their 10% and 90% points. Its count includes its share of the bonds, so a formally empty shell has one too.", "What a shell has below the lowest energy that is counted, as in the 2s bands of N, O and F, is left out, so its count can be short.", "Energies are from the valence-band top, and states are counted down to −12 eV, or −17 for As 4s. A shell may have gaps between its marks, so its centre is a mean and needn't be a level. Weight in a distant band can pull a mark far out, and the centre too.", "The shares of the highest filled and the lowest empty state are means over any states that are degenerate with them. Those within 0.3 eV can differ, since a flatter band nearby can outweigh that state.", "The rest of the states lies in shells that aren't named, such as most elements' outer s, or in no orbital, as between the atoms. Most metals' empty p shells aren't projected on, so their neighbours' counts and shares take in part of that weight.", "The remaining notes are on the crystal's structure and ground state.", "r²SCAN can choose the wrong magnetic order, or give one to a crystal that really has none."], "caution": "The crystal's structure or ground state is in some doubt; see the notes after the results.", "structure": {"cell": {"a": 5.133, "b": 6.236, "c": 6.3, "alpha": 100.51, "beta": 96.12, "gamma": 95.13}, "sites": [["Cu", "1a", 0, 0, 0], ["Cu", "2i", 0.1396, 0.6632, 0.2206], ["Cu", "2i", 0.2586, 0.1238, 0.5563], ["As", "2i", 0.4088, 0.6636, 0.7716], ["O", "2i", 0.0174, 0.9424, 0.2849], ["O", "2i", 0.1962, 0.436, 0.6655], ["O", "2i", 0.2838, 0.3902, 0.1508], ["O", "2i", 0.2924, 0.8079, 0.9912], ["O", "2i", 0.4215, 0.8164, 0.5723]], "relaxed_in": "r²SCAN", "starting_structure": "a calculated one from the Materials Project"}, "values": {"filled_shells": {"Cu 3d": {"electrons_per_atom": 9.2, "centre_eV": -2.35, "lower_mark_eV": -5.0, "upper_mark_eV": -0.9}, "As 4s": {"electrons_per_atom": 0.5, "centre_eV": -10.29, "lower_mark_eV": -10.5, "upper_mark_eV": -6.9}, "As 4p": {"electrons_per_atom": 1.2, "centre_eV": -6.42, "lower_mark_eV": -7.4, "upper_mark_eV": -3.0}, "O 2p": {"electrons_per_atom": 5.1, "centre_eV": -4.21, "lower_mark_eV": -7.4, "upper_mark_eV": -1.3}}, "shares_within_0.3_eV_of_the_valence_band_top_percent": {"Cu 3d": 52, "O 2p": 43, "the rest": 4}, "shares_within_0.3_eV_of_the_conduction_band_bottom_percent": {"Cu 3d": 64, "O 2p": 25, "As 4p": 1, "As 4s": 1, "the rest": 8}, "shares_of_the_highest_filled_state_percent": {"Cu 3d": 52, "O 2p": 43, "the rest": 4}, "shares_of_the_lowest_empty_state_percent": {"Cu 3d": 67, "O 2p": 20, "As 4p": 2, "As 4s": 1, "the rest": 9}}, "ground_state": {"method": "r²SCAN", "program": "our DFT code", "energy_above_hull_meV_per_atom": 15, "magnetic_order": "antiferromagnetic"}, "notes_on_the_results": {"notes": ["The remaining notes are on the crystal's structure and ground state.", "Without a U, the gap in r²SCAN of a compound with moments on an open d shell can be several times too narrow."]}, "run_times": {"this_property": ["Our DFT code, r²SCAN single point with density of states (34 atoms, 80 k-points, 504-point k-mesh for the density of states, spin-polarised): 2.5 min on 16 vCPUs (AMD EPYC)."]}}